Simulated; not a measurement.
{"formula": "Zn3BeSe4", "space_group": "P-43m", "property": "infrared spectrum", "method": {"name": "r²SCAN, from the harmonic vibrations at Γ and the Born charges", "program": "dft", "known_error": "In our tests of r²SCAN on 200 measured infrared and Raman lines of 41 crystals, half of the frequencies were within 1.6% and nine in ten within 7%, soft ones worst, but no intensity was compared with a measurement."}, "notes": ["By symmetry, the optical modes are A1 + E, seen in Raman spectra alone; 4T2, seen in both Raman and infrared spectra; and 2T1, seen in neither.", "Only a few kinds of bond are examined in naming a mode's motion, so it may also stretch others.", "The lines are at their harmonic, transverse frequencies. Stability away from Γ wasn't calculated. Intensities are areas, averaged over directions and for a mole of the formula as it's written. A relative one has the largest as 100, and is null where symmetry forbids the line. Only the main shares of the kinetic energy are given.", "The remaining notes are on the crystal's structure and ground state.", "The gap in r²SCAN is typically 20 to 30% too narrow, by our tests."], "structure": {"cell": {"a": 5.54}, "sites": [["Zn", "3c", 0, 0.5, 0.5], ["Be", "1a", 0, 0, 0], ["Se", "4e", 0.2367, 0.2367, 0.2367]], "relaxed_in": "r²SCAN", "starting_structure": "a calculated one, made by putting other elements into a structure from the Materials Project or the Crystallography Open Database and relaxing it with the learned potential PET-OMat"}, "values": {"infrared_active_lines": 4, "strongest_line_cm-1": 446, "its_intensity_km_per_mol": 1155, "total_intensity_km_per_mol": 2110, "highest_polar_longitudinal_frequency_cm-1": 469, "lines": [{"frequency_cm-1": 75, "symmetry": "T1", "relative_intensity": null, "raman_active": false, "kinetic_energy": "Zn 61%, Se 39%"}, {"frequency_cm-1": 98, "symmetry": "T2", "relative_intensity": 2, "raman_active": true, "kinetic_energy": "Se 52%, Zn 44%"}, {"frequency_cm-1": 196, "symmetry": "A1", "relative_intensity": null, "raman_active": true, "kinetic_energy": "Se 100%"}, {"frequency_cm-1": 204, "symmetry": "E", "relative_intensity": null, "raman_active": true, "kinetic_energy": "Se 100%"}, {"frequency_cm-1": 206, "symmetry": "T2", "relative_intensity": 4, "raman_active": true, "kinetic_energy": "Se 53%, Zn 47%"}, {"frequency_cm-1": 209, "symmetry": "T2", "relative_intensity": 77, "raman_active": true, "kinetic_energy": "Zn 69%, Se 31%"}, {"frequency_cm-1": 221, "symmetry": "T1", "relative_intensity": null, "raman_active": false, "kinetic_energy": "Se 61%, Zn 39%"}, {"frequency_cm-1": 446, "symmetry": "T2", "relative_intensity": 100, "raman_active": true, "kinetic_energy": "Be 94%", "motion": "stretches Be–Se"}]}, "ground_state": {"method": "r²SCAN", "program": "dft", "energy_above_hull_meV_per_atom": 17, "magnetic_order": "none"}, "notes_on_the_results": {"notes": ["The Born charges, as means over directions and each element's atoms, are 2.03 for Zn, 1.75 for Be and −1.96 for Se. A flat surface's strongest phonon polariton, at which the permittivity is −1, lies at 465 cm⁻¹."]}, "run_times": {"this_property": ["r²SCAN DFPT Γ-point phonons, permittivity and Born charges with their ground state (8 atoms, 5×5×5 k-mesh, further k-points of its own for the field's response): 22 s on 16 vCPUs (AMD EPYC)."]}}